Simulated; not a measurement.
{"formula": "WNiB2", "space_group": "Pnma", "property": "orbital make-up of the electronic states", "method": {"name": "r²SCAN, with Löwdin's projections of the states", "program": "our DFT code", "known_error": "In our tests on 61 crystals, our DFT code and VASP agreed within 0.05 eV on a centre and 1 point on a share nine times in ten, but another choice of orbitals often changes a share by 10 to 60% of itself, and typically moves a centre by 0.1 eV, or by 0.3 for an early metal's d and 0.7 for a metal's p."}, "notes": ["Our DFT code projects the states on free atoms' orbitals, made orthogonal by Löwdin's method, and our own script averages over energy, so counts and shares are approximate.", "A shell's centre is the mean energy of the middle 80% of its filled states, over all its element's atoms, and its marks are the means around their 10% and 90% points. Its count includes its share of the bonds, so a formally empty shell has one too.", "Energies are from the Fermi level, and states are counted down to −12 eV, or −17 for W 5d and B 2p. A shell may have gaps between its marks, so its centre is a mean and needn't be a level. Weight in a distant band can pull a mark far out, and the centre too.", "Densities of states are of both spins, and are converged to about 5%, except beside narrow peaks and in dips. Those at the Fermi level are averaged over about 0.1 eV, so beside a steep edge they take in its tail.", "The rest of the states lies in shells that aren't named, such as most elements' outer s, or in no orbital, as between the atoms. Most metals' empty p shells aren't projected on, so their neighbours' counts and shares take in part of that weight.", "These states are calculated without spin–orbit coupling, which would split W 5d."], "structure": {"cell": {"a": 5.998, "b": 3.053, "c": 7.936}, "sites": [["W", "4c", 0.1264, 0.25, 0.1249], ["Ni", "4c", 0.0038, 0.25, 0.6187], ["B", "4c", 0.1746, 0.25, 0.8294], ["B", "4c", 0.2362, 0.25, 0.4214]], "relaxed_in": "r²SCAN", "starting_structure": "a calculated one from the Alexandria database"}, "values": {"filled_shells": {"W 5d": {"electrons_per_atom": 4.9, "centre_eV": -4.08, "lower_mark_eV": -8.6, "upper_mark_eV": -0.7}, "Ni 3d": {"electrons_per_atom": 8.7, "centre_eV": -2.9, "lower_mark_eV": -5.4, "upper_mark_eV": -1.0}, "B 2p": {"electrons_per_atom": 2.7, "centre_eV": -5.92, "lower_mark_eV": -10.3, "upper_mark_eV": -2.3}}, "states_at_the_fermi_level_per_eV_per_atom": 0.22, "mean_states_per_eV_per_atom_in_ranges_from_the_fermi_level": {"−1.5 to 0 eV": 0.51, "−0.3 to 0 eV": 0.3, "0 to 0.3 eV": 0.22, "0 to 1.5 eV": 0.32}, "shares_at_the_fermi_level_percent": {"W 5d": 49, "Ni 3d": 35, "B 2p": 12, "the rest": 3}, "states_at_the_fermi_level_per_eV_per_atom_of_its_element": {"W 5d": 0.43, "Ni 3d": 0.31, "B 2p": 0.054}}, "ground_state": {"method": "r²SCAN", "program": "our DFT code", "energy_above_hull_meV_per_atom": 32, "magnetic_order": "none"}, "notes_on_the_results": {"notes": ["Within 1.5 eV of the Fermi level the density of states, per eV and atom and averaged over about 0.1 eV, is highest (0.89) at the lower end of that range. Within 1.5 eV of the Fermi level it is lowest (0.22) at +0.10 eV."]}, "run_times": {"this_property": ["Our DFT code, r²SCAN single point with density of states (16 atoms, 360 k-points, 2,079-point k-mesh for the density of states): 30 s on 16 vCPUs (AMD EPYC)."]}}